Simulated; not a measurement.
{"formula": "ScMgPdAl", "space_group": "F-43m", "property": "band gap", "method": {"name": "HSE06, without phonons or spin–orbit coupling", "program": "dft", "known_error": "In our tests HSE06 closed several narrow gaps, of up to 0.3 eV, and an optical one of 0.75 eV. A zero can also be false where the real crystal has a lower symmetry."}, "structure": {"cell": {"a": 6.481}, "sites": [["Sc", "4a", 0, 0, 0], ["Mg", "4c", 0.25, 0.25, 0.25], ["Pd", "4d", 0.75, 0.75, 0.75], ["Al", "4b", 0.5, 0.5, 0.5]], "relaxed_in": "r²SCAN", "starting_structure": "a calculated one from the Open Quantum Materials Database"}, "values": {"band_gap_eV": 0.0}, "ground_state": {"method": "r²SCAN", "program": "dft", "energy_above_hull_meV_per_atom": 97, "band_gap_eV": 0.0, "magnetic_order": "none"}, "notes_on_the_results": {"notes": ["The valence and conduction bands overlap, by at least 0.38 eV."]}, "run_times": {"this_property": ["HSE06 single point with band energies (4 atoms, 6×6×6 k-mesh, bands at 3 k-points): 14 s on 16 vCPUs (Intel Xeon)."]}}